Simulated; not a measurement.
{"formula": "Y2Pt4AgGe3", "space_group": "P-4m2", "property": "orbital make-up of the electronic states", "method": {"name": "r²SCAN, with Löwdin's projections of the states", "program": "our DFT code", "known_error": "In our tests on 61 crystals, our DFT code and VASP agreed within 0.05 eV on a centre and 1 point on a share nine times in ten, but another choice of orbitals often changes a share by 10 to 60% of itself, and typically moves a centre by 0.1 eV, or by 0.3 for an early metal's d and 0.7 for a metal's p."}, "notes": ["Our DFT code projects the states on free atoms' orbitals, made orthogonal by Löwdin's method, and our own script averages over energy, so counts and shares are approximate.", "A shell's centre is the mean energy of the middle 80% of its filled states, over all its element's atoms, and its marks are the means around their 10% and 90% points. Its count includes its share of the bonds, so a formally empty shell has one too.", "Energies are from the Fermi level, and states are counted down to −12 eV, or −17 for Y 4d, Ge 4s and Ge 4p. A shell may have gaps between its marks, so its centre is a mean and needn't be a level. Weight in a distant band can pull a mark far out, and the centre too.", "Densities of states are of both spins, and are converged to about 5%, except beside narrow peaks and in dips. Those at the Fermi level are averaged over about 0.1 eV, so beside a steep edge they take in its tail.", "The rest of the states lies in shells that aren't named, such as most elements' outer s, or in no orbital, as between the atoms. Most metals' empty p shells aren't projected on, so their neighbours' counts and shares take in part of that weight.", "The d shell of Y is wide enough to take in part of the neighbours' states, so its weight in the filled states and at the Fermi level can be too high.", "These states are calculated without spin–orbit coupling, which would split Pt 5d."], "values": {"filled_shells": {"Y 4d": {"electrons_per_atom": 2.0, "centre_eV": -3.0, "lower_mark_eV": -7.6, "upper_mark_eV": -0.3}, "Pt 5d": {"electrons_per_atom": 9.0, "centre_eV": -3.99, "lower_mark_eV": -6.1, "upper_mark_eV": -2.2}, "Ag 4d": {"electrons_per_atom": 9.8, "centre_eV": -5.02, "lower_mark_eV": -6.0, "upper_mark_eV": -2.8}, "Ge 4s": {"electrons_per_atom": 1.4, "centre_eV": -9.48, "lower_mark_eV": -11.2, "upper_mark_eV": -2.8}, "Ge 4p": {"electrons_per_atom": 3.0, "centre_eV": -4.11, "lower_mark_eV": -6.7, "upper_mark_eV": -0.6}}, "states_at_the_fermi_level_per_eV_per_atom": 0.71, "mean_states_per_eV_per_atom_in_ranges_from_the_fermi_level": {"−1.5 to 0 eV": 0.43, "−0.3 to 0 eV": 0.53, "0 to 0.3 eV": 0.62, "0 to 1.5 eV": 0.42}, "shares_at_the_fermi_level_percent": {"Pt 5d": 32, "Ge 4p": 28, "Y 4d": 25, "Ge 4s": 2, "Ag 4d": 2, "the rest": 12}, "states_at_the_fermi_level_per_eV_per_atom_of_its_element": {"Y 4d": 0.89, "Pt 5d": 0.57, "Ag 4d": 0.11, "Ge 4s": 0.036, "Ge 4p": 0.65}}, "structure": {"cell": {"a": 4.063, "c": 11.274}, "sites": [["Y", "2g", 0, 0.5, 0.2498], ["Pt", "1a", 0, 0, 0], ["Pt", "1b", 0.5, 0.5, 0], ["Pt", "2g", 0, 0.5, 0.6578], ["Ag", "1c", 0.5, 0.5, 0.5], ["Ge", "1d", 0, 0, 0.5], ["Ge", "2g", 0, 0.5, 0.8683]], "relaxed_in": "r²SCAN", "starting_structure": "a calculated one from the Alexandria database"}, "ground_state": {"method": "r²SCAN", "program": "our DFT code", "energy_above_hull_meV_per_atom": 88, "magnetic_order": "none"}, "notes_on_the_results": {"notes": ["Within 1.5 eV of the Fermi level the density of states, per eV and atom and averaged over about 0.1 eV, is highest (0.71) at +0.05 eV. It stays above half of that from −0.68 to +0.93 eV. Within 1.5 eV of the Fermi level it is lowest (0.23) at +1.40 eV."]}, "run_times": {"this_property": ["Our DFT code, r²SCAN single point with density of states (10 atoms, 324 k-points, 1,536-point k-mesh for the density of states): 24 s on 16 vCPUs (AMD EPYC)."]}}